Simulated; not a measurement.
{"molecule": "TiBr4", "what": "How titanium tetrabromide ionises, takes up an electron and breaks into ions, in the gas", "formula": "Br4Ti", "about": "Each species is calculated as one molecule in vacuum, in its lowest form found. Molecules are chosen to fill series, and some have never been made.", "series": ["The ions of MBr4, in the gas", "The ions of TiBr3X, in the gas", "The ions of TiX4, in the gas", "The ions of TiCl₄₋ₙBrₙ, in the gas", "The ions of TiBrₙ, in the gas", "Ions by the loss of Br from MBr4, in the gas", "Ions by the loss of Br from TiBr3X, in the gas", "Ions by the loss of X from TiBr3X, in the gas", "Ions by the loss of X from TiX4, in the gas", "Ions by the loss of Br from TiCl₄₋ₙBrₙ, in the gas", "Ions by the loss of Br from TiBrₙ, in the gas"], "method": {"program": "PySCF 2.15.1, with density fitting. Our own code converges most of its orbitals, by direct minimisation, moves the atoms, and does some of its sums in a faster order.", "structures": "Relaxed in ωB97X-D3(BJ) and def2-TZVP (def2-SVP on C and H past 12 atoms), with core potentials beyond Kr, and with diffuse s and p functions for an anion. Differences of its forces gave the harmonic vibrations. Hirshfeld's charges and spins rest on spherical, spin-restricted Hartree–Fock atoms in their ground configurations, with fractional fillings.", "search": "A neutral's shapes, conformers and spins were searched with the learned potential OrbMol-v2, and then with DFT. Each ion was relaxed in its likely spins, first in def2-SVP, from the neutral's structure, from forms that the potential proposed and, with up to 8 atoms, from stretched and bent ones. It's the lowest form that any start reached, even if its bonds changed. Other isomers weren't searched for, and may lie lower.", "energies": "Differences of single points on those structures, with all electrons and scalar relativity (X2C), in x2c-TZVPPall with diffuse s, p and d functions (on H, x2c-TZVPall with a diffuse s). Each electronic state is the lowest found in ωB97X-D3(BJ), and the other methods start from it. Open shells are unrestricted, and so is a singlet where that was found to lower it. The main method is ωB97M-V, whose VV10 term is added after convergence, and B2GP-PLYP is a double hybrid. Each species has the spin that is lowest in ωB97M-V, unless all three other functionals put another lower. PBE0, and r²SCAN more so, tend to spread a hole or an extra electron too widely, which makes such ions too stable. An anion counts only if it holds its electron, in ωB97M-V and at its own structure, since the energy of one that doesn't depends on the basis.", "CCSD(T)": "On BHandHLYP's determinant of the same state, in x2c-QZVPPall with diffuse s to f functions (on H, x2c-TZVPPall with diffuse s and p). The empty orbitals are cut to the natural ones with fillings over about 10⁻⁴, and MP2 adds the rest. The valence is correlated, with the outer core of groups 1 to 12 and the filled d shell of groups 13 and 14. It isn't extrapolated to a complete basis.", "shared_terms": "Every method's value includes the same spin–orbit shift, from two-component X2C with Boettger's screening, in a split-valence basis, with 30% exact and 70% non-collinear Slater exchange, whose spin part is scaled where a transition metal's spin would otherwise change. In tests that scaling itself lowered a state by up to 0.14 eV (2% of an ionisation energy), and which states had it isn't recorded. The shift can also miss much of a degenerate level's lowering, which matters most in small radicals of heavy metals. Adiabatic values and thresholds are for 0 K, with the same unscaled zero-point energies. Vertical ones have none. An affinity is positive where the anion lies below the neutral.", "neutrals_whose_search_was_refined_in_PBE0-D3(BJ)_in_dft": ["TiBr4", "TiBr3"]}, "checks_against_measurements": ["On 24 measured vertical ionisation energies of transition metals' compounds (d⁰ and d¹⁰ halides and oxides, metallocenes and two carbonyls), ωB97M-V is off by a mean of 0.22 eV (2.3%), which passes the limit of 5% that was set beforehand, as do its trends. Its mean signed error is -0.7%, and its largest is 0.64 eV. Its differences between related molecules are 32% off, and 27 of the 30 that are clearly not zero have the right sign. The other methods' mean errors are PBE0-D3(BJ) 3.5% on 24, r²SCAN-D4 4.2% on 24, B2GP-PLYP-D3(BJ) 4.2% on 24, CCSD(T) 1.6% on 16.", "On 23 measured adiabatic ionisation energies of transition metals' compounds (small oxides, carbonyls, Cp compounds and three monofluorides), ωB97M-V is off by a mean of 0.22 eV (2.9%), which passes the limit of 5% that was set beforehand, as do its trends. It had no case like this one, so this counts as unchecked.", "On 36 measured adiabatic electron affinities of transition metals' compounds (mostly oxides and carbonyls, with only two halides), ωB97M-V is off by a mean of 0.20 eV (9.8%), which passes the limit of 12% that was set beforehand, as do its trends. It had no case like this one, so this counts as unchecked.", "On 14 measured vertical detachment energies (two thirds of them of metal halides' closed-shell anions), ωB97M-V is off by a mean of 0.13 eV (2.7%), but that is too few to judge. It gave no value for 1 more. Its mean signed error is -2.0%, and its largest is 0.22 eV. Its differences between related molecules are 17% off, and 5 of the 5 that are clearly not zero have the right sign. The other methods' mean errors are PBE0-D3(BJ) 11.1% on 14, r²SCAN-D4 15.0% on 14, B2GP-PLYP-D3(BJ) 5.4% on 14, CCSD(T) 1.2% on 14.", "On 16 measured thresholds of dissociative ionisation (of halomethanes, three hydrides and three carbonyls), ωB97M-V is off by a mean of 0.25 eV (2.1%), which passes the limit of 3% that was set beforehand, as do its trends. It had no case like this one, so this counts as unchecked.", "Vertical affinities and the other thresholds have no check of their own."], "check_of_the_search": "120 of these molecules, of up to 25 atoms, were drawn at random and calculated again from other starts, with twice the search. Of 63 main-group ones, 59 kept their ionisation energies and adiabatic affinity within 0.05 eV (about 0.5% of an ionisation energy), and in 1 a value changed by over 0.2 eV or only one search found the ion. Of 57 with a transition metal, 54 kept their ionisation energies and adiabatic affinity within 0.05 eV (about 0.5% of an ionisation energy), and in none a value changed by over 0.2 eV or only one search found the ion.", "check_in_a_second_code": "Psi4 1.11 repeated ωB97M-V's single points for 56 small molecules drawn at random, from its own first guess and with no search for the electronic state. Of 99 adiabatic ionisation energies and affinities, 88 agree within 0.02 eV (about 0.2% of an ionisation energy, or 1% of an affinity), and 9 differ by over 0.1 eV. In 8 of those Psi4's total energies are the higher, as they would be if it stopped in a higher state. The median difference is 0.3 meV. ", "doubts": ["Some of these results are doubtful; see the notes after them."], "ionisation": {"vertical_ionisation_energy": {"eV": {"ωB97M-V": 10.66, "PBE0-D3(BJ)": 10.33, "r²SCAN-D4": 10.1, "B2GP-PLYP-D3(BJ)": 10.49, "CCSD(T)": 10.61}, "agreement": "They agree on its sign, and span 0.56 eV (5% of ωB97M-V's).", "of_which_eV": {"spin–orbit": -0.12}}, "adiabatic_ionisation_energy": {"eV": {"ωB97M-V": 10.32, "PBE0-D3(BJ)": 10.17, "r²SCAN-D4": 10.17, "B2GP-PLYP-D3(BJ)": 10.27, "CCSD(T)": 10.38}, "agreement": "They agree on its sign, and span 0.21 eV (2% of ωB97M-V's).", "of_which_eV": {"zero-point": -0.01, "spin–orbit": -0.03}}, "the_ion's_relaxation_from_the_neutral's_structure_in_ωB97M-V_eV": -0.43, "the_orbital_that_is_emptied_in_ωB97M-V": {"percent_on": {"Br 4p": 100}, "rms_radius_Å": 2.5, "without_that_electron_it_is_a": "doublet"}}, "attachment": {"vertical_electron_affinity": {"eV": {"ωB97M-V": 2.77, "PBE0-D3(BJ)": 2.49, "r²SCAN-D4": 2.09, "B2GP-PLYP-D3(BJ)": 2.13, "CCSD(T)": 2.33}, "agreement": "They agree on its sign, and span 0.68 eV (25% of ωB97M-V's).", "of_which_eV": {"spin–orbit": -0.01}}, "adiabatic_electron_affinity": {"eV": {"ωB97M-V": 3.28, "PBE0-D3(BJ)": 2.97, "r²SCAN-D4": 2.58, "B2GP-PLYP-D3(BJ)": 2.61, "CCSD(T)": 2.8}, "agreement": "They agree on its sign, and span 0.70 eV (21% of ωB97M-V's).", "of_which_eV": {"zero-point": 0.02, "spin–orbit": -0.01}}, "anion's_vertical_detachment_energy": {"eV": {"ωB97M-V": 3.65, "PBE0-D3(BJ)": 3.28, "r²SCAN-D4": 2.8, "B2GP-PLYP-D3(BJ)": 2.87, "CCSD(T)": 3.09}, "agreement": "They agree on its sign, and span 0.85 eV (23% of ωB97M-V's).", "of_which_eV": {"spin–orbit": -0.02}}, "the_ion's_relaxation_from_the_neutral's_structure_in_ωB97M-V_eV": -0.48, "the_extra_electron's_orbital_in_the_relaxed_anion_in_ωB97M-V": {"percent_on": {"Ti 3d": 73, "Br 4p": 20, "beyond the free atoms' filled and partly filled shells": 7}, "rms_radius_Å": 1.4, "without_that_electron_it_is_a": "singlet"}}, "breaking": {"a_threshold_is": "The least energy that an electron has to bring, for two parts at rest in their lowest forms. An ion can appear later than that, since no barrier or rate of breaking is calculated, and attachment happens only at the molecule's resonances, which aren't calculated either. A negative threshold means that the step gives out energy. To break a bond into neutrals or an ion pair, an electron usually has to excite the molecule first, which can take several eV more than the energy given. Only the breaks that are listed were calculated, and another, such as one within a ligand or the loss of H2 or HX, may need less.", "breaks": [{"parts": [{"species": "TiBr3", "name": "titanium tribromide", "spins": {"TiBr3": "doublet", "TiBr3⁺": "singlet", "TiBr3⁻": "triplet"}, "in_ωB97M-V_eV": {"adiabatic ionisation energy": 8.94, "adiabatic electron affinity": 2.45}}, {"species": "Br", "name": "bromine atom", "spins": {"Br": "doublet", "Br⁺": "triplet", "Br⁻": "singlet"}, "in_ωB97M-V_eV": {"adiabatic ionisation energy": 11.71, "adiabatic electron affinity": 3.23}}], "thresholds": [{"bond dissociation energy at 0 K": "TiBr4 → TiBr3 + Br", "eV": {"ωB97M-V": 2.84, "PBE0-D3(BJ)": 3.15, "r²SCAN-D4": 3.52, "B2GP-PLYP-D3(BJ)": 3.55, "CCSD(T)": 3.35}, "agreement": "They agree on its sign, and span 0.71 eV (25% of ωB97M-V's).", "of_which_eV": {"zero-point": -0.04, "spin–orbit": -0.15}}, {"dissociative ionisation": "e⁻ + TiBr4 → TiBr3⁺ + Br + 2 e⁻", "eV": {"ωB97M-V": 11.78, "PBE0-D3(BJ)": 11.84, "r²SCAN-D4": 11.9, "B2GP-PLYP-D3(BJ)": 11.84, "CCSD(T)": 11.85}, "agreement": "They agree on its sign, and span 0.12 eV (1% of ωB97M-V's).", "of_which_eV": {"zero-point": -0.02, "spin–orbit": -0.16}, "dissociation_energy_of_TiBr4⁺_into_these_in_ωB97M-V_eV": 1.46}, {"dissociative ionisation": "e⁻ + TiBr4 → TiBr3 + Br⁺ + 2 e⁻", "eV": {"ωB97M-V": 14.55, "PBE0-D3(BJ)": 14.9, "r²SCAN-D4": 15.33, "B2GP-PLYP-D3(BJ)": 15.22, "CCSD(T)": 15.02}, "agreement": "They agree on its sign, and span 0.78 eV (5% of ωB97M-V's).", "of_which_eV": {"zero-point": -0.04, "spin–orbit": -0.2}, "dissociation_energy_of_TiBr4⁺_into_these_in_ωB97M-V_eV": 4.22}, {"dissociative attachment": "e⁻ + TiBr4 → TiBr3⁻ + Br", "eV": {"ωB97M-V": 0.39, "PBE0-D3(BJ)": 0.9, "r²SCAN-D4": 1.49, "B2GP-PLYP-D3(BJ)": 1.36, "CCSD(T)": 1.15}, "agreement": "They agree on its sign, and span 1.10 eV (282% of ωB97M-V's).", "of_which_eV": {"zero-point": -0.06, "spin–orbit": -0.14}, "dissociation_energy_of_TiBr4⁻_into_these_in_ωB97M-V_eV": 3.67}, {"dissociative attachment": "e⁻ + TiBr4 → TiBr3 + Br⁻", "eV": {"ωB97M-V": -0.39, "PBE0-D3(BJ)": -0.11, "r²SCAN-D4": 0.19, "B2GP-PLYP-D3(BJ)": 0.31, "CCSD(T)": 0.09}, "agreement": "They disagree on its sign, and span 0.70 eV (179% of ωB97M-V's).", "of_which_eV": {"zero-point": -0.04, "spin–orbit": 0.01}, "dissociation_energy_of_TiBr4⁻_into_these_in_ωB97M-V_eV": 2.89}, {"ion pair": "e⁻ + TiBr4 → TiBr3⁺ + Br⁻ + e⁻", "eV": {"ωB97M-V": 8.55, "PBE0-D3(BJ)": 8.58, "r²SCAN-D4": 8.57, "B2GP-PLYP-D3(BJ)": 8.61, "CCSD(T)": 8.59}, "agreement": "They agree on its sign, and span 0.06 eV (1% of ωB97M-V's).", "of_which_eV": {"zero-point": -0.02, "spin–orbit": 0.0}}]}], "notes": ["In ωB97M-V the lowest dissociative ionisation here is e⁻ + TiBr4 → TiBr3⁺ + Br + 2 e⁻, at 11.78 eV. It's the lowest in the other methods too.", "In ωB97M-V the lowest dissociative attachment here is e⁻ + TiBr4 → TiBr3 + Br⁻, at -0.39 eV. It's the lowest in the other methods too."]}, "structures": [{"species": "TiBr4", "spin": "singlet", "in_ωB97X-D3(BJ)": {"parts": [{"part": "Ti", "count": 1, "Hirshfeld_charge_e": 0.3}, {"part": "Br", "count": 4, "distances_Å": {"Ti–Br": 2.299}, "Hirshfeld_charge_e": -0.08}], "angles_degrees": {"Br–Ti–Br": [109, 110]}, "zero_point_energy_eV": 0.119, "harmonic_wavenumbers_cm⁻¹": "71 72 89 89 90 250 418 418 418", "atoms_Å": "Ti 0.000 0.000 0.000; Br 1.673 -1.253 -0.959; Br 0.690 2.185 0.197; Br -0.483 -0.843 2.084; Br -1.882 -0.094 -1.318"}}, {"species": "TiBr4⁺", "spin": "doublet", "⟨S²⟩_in_ωB97M-V": 0.76, "starts_relaxed": {"by the learned potential": 20, "by DFT": 8}, "in_ωB97X-D3(BJ)": {"parts": [{"part": "Ti", "count": 1, "Hirshfeld_charge_e": 0.41, "Hirshfeld_spin": -0.03}, {"part": "Br", "count": 2, "distances_Å": {"Ti–Br": 2.245}, "Hirshfeld_charge_e": 0.09, "Hirshfeld_spin": 0.01}, {"part": "Br", "count": 2, "distances_Å": {"Ti–Br": 2.375}, "Hirshfeld_charge_e": 0.21, "Hirshfeld_spin": 0.51}], "angles_degrees": {"Br–Ti–Br": [76, 114, 115, 116]}, "zero_point_energy_eV": 0.113, "harmonic_wavenumbers_cm⁻¹": "53 58 72 74 124 254 263 453 474", "atoms_Å": "Ti 0.000 0.000 0.000; Br 1.638 -1.162 -1.003; Br 0.159 2.360 -0.219; Br -0.545 -0.746 2.046; Br -1.838 0.589 -1.385"}}, {"species": "TiBr4⁻", "spin": "doublet", "⟨S²⟩_in_ωB97M-V": 0.75, "starts_relaxed": {"by the learned potential": 20, "by DFT": 8}, "in_ωB97X-D3(BJ)": {"parts": [{"part": "Ti", "count": 1, "Hirshfeld_charge_e": 0.19, "Hirshfeld_spin": 0.9}, {"part": "Br", "count": 4, "distances_Å": {"Ti–Br": 2.42}, "Hirshfeld_charge_e": -0.3, "Hirshfeld_spin": 0.02}], "angles_degrees": {"Br–Ti–Br": [106, 111, 112]}, "zero_point_energy_eV": 0.094, "harmonic_wavenumbers_cm⁻¹": "30 59 70 70 79 206 323 326 355", "atoms_Å": "Ti 0.000 0.000 0.000; Br 1.760 -1.458 -0.795; Br 0.714 2.311 0.076; Br -0.578 -0.794 2.212; Br -1.904 -0.054 -1.493"}}], "notes_on_the_results": {"doubts": ["ωB97M-V is 0.76 eV from CCSD(T) for e⁻ + TiBr4 → TiBr3⁻ + Br (and over 0.35 eV for the vertical electron affinity, the adiabatic electron affinity, the anion's vertical detachment energy and 3 more thresholds), so the main value is unsure.", "CCSD(T) is unsure, since its triples move it by 1.19 eV for e⁻ + TiBr4 → TiBr3⁻ + Br (and over 0.6 eV for the vertical electron affinity, the adiabatic electron affinity, the anion's vertical detachment energy and 3 more thresholds)."]}, "run_times": ["ωB97X-D3(BJ) relaxations of a neutral species, with its vibrations, and its single points in four functionals and with spin–orbit coupling, and its ions at that structure, its Hartree–Fock orbitals and its dipole in small fields, in PySCF (5 atoms): 1,574 s on 8 vCPUs (AMD EPYC).", "CCSD(T) in a quadruple-zeta basis, in PySCF, 12 runs (4 to 5 atoms): 136 to 2,534 s each on 16 vCPUs (AMD EPYC).", "search over the ions' shapes, conformers and spins, with the learned potential OrbMol-v2, 2 runs (4 to 5 atoms): 14 to 19 s each on 4 vCPUs (AMD EPYC).", "ωB97X-D3(BJ) relaxations of a cation, with its vibrations, and its single points in four functionals and with spin–orbit coupling, in PySCF (5 atoms): 2,574 s on 8 vCPUs (Intel Xeon).", "ωB97X-D3(BJ) relaxations of an anion, with its vibrations, and its single points in four functionals and with spin–orbit coupling, in PySCF (5 atoms): 2,558 s on 8 vCPUs (AMD EPYC).", "ωB97X-D3(BJ) relaxations of a neutral species, with its vibrations, and its single points in four functionals and with spin–orbit coupling, and its ions at that structure, its Hartree–Fock orbitals and its dipole in small fields, in PySCF, 2 runs (1 to 4 atoms): 18 to 1,322 s each on 4 vCPUs (AMD EPYC).", "ωB97X-D3(BJ) relaxations of a cation, with its vibrations, and its single points in four functionals and with spin–orbit coupling, in PySCF, 2 runs (1 to 4 atoms): 17 to 954 s each on 4 vCPUs (AMD EPYC, Intel Xeon).", "ωB97X-D3(BJ) relaxations of an anion, with its vibrations, and its single points in four functionals and with spin–orbit coupling, in PySCF, 2 runs (1 to 4 atoms): 22 to 2,276 s each on 4 vCPUs (AMD EPYC).", "CCSD(T) in a quadruple-zeta basis, in PySCF, 3 runs (1 atoms): 13 to 16 s each on 4 vCPUs (AMD EPYC)."]}